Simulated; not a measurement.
{"title": "Diffusion of O through Ti₅Si₃, as an interstitial", "series": ["Light impurities in Ti₅Si₃, between the sites", "O in silicides, between the sites"], "method": "Plane-wave PAW DFT in VASP 6.6.1, in a neutral periodic cell of the ideal crystal, of fixed size, with no spin–orbit coupling. The supercells have no spin, though PBEsol tested the guest's main structures for a moment. The learned potentials PET-OMat-S 1.0 and PET-MAD-S 1.6 proposed structures and shaped the optimiser's steps, and give none of the values. r²SCAN relaxed them with quicker settings: a coarse 2×2×2 k-mesh, a smearing of 0.2 eV, a cutoff of 400 eV, and softer PAW datasets, some with fewer semicore shells. Those also gave the guest's force constants, by central differences with the host held still. Its final energies are single points at 500 eV, with the recommended or harder datasets, on a 5×5×4 mesh in the coarse mesh's density (Harris's energy), extrapolated from a smearing of 0.1 eV to none. For those each structure was given any symmetry that it had within 0.1 Å, and stretched to those datasets' lattice, which was relaxed at 800 eV. r²SCAN+rVV10, PBEsol and RPBE gave single points at those structures on the coarse mesh, stretched to each one's own lattice (for r²SCAN+rVV10 only to first order, by the pressure), and take r²SCAN's correction for the mesh and its force constants. Each relaxed its own gases and elements.", "search": "Between them the potentials found 16 forms and tried 72 paths. r²SCAN's runs on those that could matter numbered 7 for single points, 1 for relaxations and 2 for searches for saddles. Each new saddle that converged was followed down to its ends. Twenty random cases were searched again, harder and from another seed but with the same potentials. They gave no path that was over 0.02 eV (1%) lower. The guest may push out a host atom that stays near, but the crystal has no other defect. In a real film, grain boundaries are often much faster than the lattice.", "definitions": "A migration barrier is the highest saddle of the lowest path found on which the guest can travel without end in those directions, over its lowest form. Directions are on the conventional cell's three axes. The diffusivity is a lone interstitial's, from harmonic transition-state theory for each hop found, summed over the crystal's network of them. It counts only the guest's own vibrations, and leaves out the host's, tunnelling, recrossing, expansion, melting and changes of phase. The theory fails where a barrier is under a few kT, and an error of 0.1 eV is 0.75 decades at 400 °C. The activation energy and D₀ are those of the tangent to ln D against 1/kT. The permeability is the interstitials' steady flux times a film's thickness, with 1 bar of each named gas on one side and no guest on the other. It assumes a dilute solution, surfaces in equilibrium with the gases, and that no compound of the guest forms, so under a reactive gas it's only a coefficient, to be scaled down to the guest's real activity. A relaxation volume is the defect's swelling of the crystal at a fixed shape: the rise in the cell's pressure times its volume, over the bulk modulus for an even scaling of the perfect crystal. A free crystal's can differ much where the crystal is anisotropic or its atoms shift under pressure, and a small one even in sign. The strain energy is roughly what the even swelling would release, and hasn't been taken off.", "known_errors": "The main method was set against measurements of B, C, N or O in compounds: 1 of its activation energies was off by 8% (0.17 eV too high). That had too few cases for a verdict. Any other quantity here is unchecked. In tests, a still finer mesh moved barriers by up to 0.04 eV (3%) in eight cases, harder datasets at 600 eV by up to 0.01 eV (1%) in six, and a self-consistent density by as much in five. The fine mesh's own correction can be 0.2 eV (about 10%), so the path that the coarse one chose may not be quite the lowest. The cell's size wasn't tested. Relaxation volumes come from the coarse mesh, and were up to 12% off for five interstitials, and probably about 20% for copper's vacancy, though one doubtful test gave 50%. A hop that seemed to lie well under the highest had only one single point, which can miss its top.", "host": {"name": "Ti₅Si₃", "structure": "Mn₅Si₃ type", "space_group": "P6_3/mcm (193)", "r²SCAN lattice constants, Å": [7.452, 7.452, 5.116], "r²SCAN bulk modulus, under a uniform stretch with no relaxation, GPa": 154, "supercell": "144 sites, about 13 Å or more from their images", "formation energy, eV per atom": {"r²SCAN": -0.81, "r²SCAN+rVV10": -0.82, "PBEsol": -0.83, "RPBE": -0.75}, "r²SCAN mean Bader charges, e": {"Ti": 1.12, "Si": -1.87}}, "values": {"migration barrier along [0 0 1], eV": {"static": {"r²SCAN": 2.58, "r²SCAN+rVV10": 2.66, "PBEsol": 2.61, "RPBE": 2.23}, "with zero-point energies": {"r²SCAN": 2.58, "r²SCAN+rVV10": 2.66, "PBEsol": 2.61, "RPBE": 2.23}}, "migration barrier in all three dimensions, eV": {"static": {"r²SCAN": 4.8, "r²SCAN+rVV10": 4.87, "PBEsol": 4.68, "RPBE": 4.34}, "with zero-point energies": {"r²SCAN": 4.79, "r²SCAN+rVV10": 4.86, "PBEsol": 4.67, "RPBE": 4.33}}, "agreement": "r²SCAN, r²SCAN+rVV10, PBEsol and RPBE put the lowest static barrier from 2.23 to 2.66 eV, a spread of 17% of r²SCAN's value.", "diffusivity in the fastest direction": {"direction, in r²SCAN at 400 °C": "along [0 0 1]", "log₁₀ D, with D in m²/s": {"100 °C": {"r²SCAN": -41.4, "r²SCAN+rVV10": -42.5, "PBEsol": -41.7, "RPBE": -36.6}, "400 °C": {"r²SCAN": -25.8, "r²SCAN+rVV10": -26.4, "PBEsol": -26.0, "RPBE": -23.2}, "800 °C": {"r²SCAN": -18.6, "r²SCAN+rVV10": -19.0, "PBEsol": -18.7, "RPBE": -16.9}}, "activation energy at 400 °C, eV": {"r²SCAN": 2.59, "r²SCAN+rVV10": 2.67, "PBEsol": 2.61, "RPBE": 2.23}, "log₁₀ D₀ at 400 °C, with D₀ in m²/s": {"r²SCAN": -6.5, "r²SCAN+rVV10": -6.5, "PBEsol": -6.5, "RPBE": -6.5}}, "diffusivity in the slowest direction": {"direction, in r²SCAN at 400 °C": "within the (0 0 1) plane", "log₁₀ D, with D in m²/s": {"100 °C": {"r²SCAN": -70.4, "r²SCAN+rVV10": -71.3, "PBEsol": -68.8, "RPBE": -64.2}, "400 °C": {"r²SCAN": -41.5, "r²SCAN+rVV10": -42.0, "PBEsol": -40.6, "RPBE": -38.0}, "800 °C": {"r²SCAN": -28.1, "r²SCAN+rVV10": -28.4, "PBEsol": -27.6, "RPBE": -25.9}}, "activation energy at 400 °C, eV": {"r²SCAN": 4.8, "r²SCAN+rVV10": 4.87, "PBEsol": 4.69, "RPBE": 4.34}, "log₁₀ D₀ at 400 °C, with D₀ in m²/s": {"r²SCAN": -5.5, "r²SCAN+rVV10": -5.5, "PBEsol": -5.5, "RPBE": -5.5}}, "log₁₀ of the permeability in the fastest direction, in atoms m⁻¹ s⁻¹": {"under O₂": {"100 °C": {"r²SCAN": 59.0, "r²SCAN+rVV10": 60.2, "PBEsol": 58.6, "RPBE": 51.9}, "400 °C": {"r²SCAN": 40.3, "r²SCAN+rVV10": 40.9, "PBEsol": 40.0, "RPBE": 36.4}, "800 °C": {"r²SCAN": 31.7, "r²SCAN+rVV10": 32.1, "PBEsol": 31.5, "RPBE": 29.2}}, "under H₂O and H₂": {"100 °C": {"r²SCAN": 30.7, "r²SCAN+rVV10": 31.9, "PBEsol": 28.2, "RPBE": 25.2}, "400 °C": {"r²SCAN": 25.8, "r²SCAN+rVV10": 26.4, "PBEsol": 24.4, "RPBE": 22.7}, "800 °C": {"r²SCAN": 23.6, "r²SCAN+rVV10": 24.0, "PBEsol": 22.8, "RPBE": 21.7}}}}, "the lowest form, in r²SCAN": {"form": "The guest lies 2.26 Å from the nearest site, which is one of Ti.", "guest's nearest atoms' distances, Å": {"Ti": [2.19, 2.19, 2.19, 2.19, 2.19, 2.19]}, "guest's Bader charge, e": -1.42, "guest's Bader volume, Å³": 10.6, "quanta of the guest's vibrations, meV": [43, 46, 46], "relaxation volume, Å³": -2.1, "strain energy of the fixed cell, eV": 0.0, "atoms around the guest (x y z from it, Å)": "Ti 0.90 1.56 -1.25; Ti -1.80 0.00 -1.25; Ti 0.90 -1.56 -1.25; Ti -0.90 1.56 1.25; Ti 1.80 0.00 1.25; Ti -0.90 -1.56 1.25; Si -1.48 2.57 -1.32; Si 2.96 0.00 -1.32; Si -1.48 -2.57 -1.32; Si 1.48 2.57 1.32; Si -2.96 0.00 1.32; Si 1.48 -2.57 1.32"}, "the highest saddle for travel along [0 0 1], in r²SCAN": {"on a hop in which": "the guest moves 2.56 Å", "form": "The guest lies 1.86 Å from the nearest site, which is one of Ti.", "guest's nearest atoms' distances, Å": {"Ti": [1.92, 1.92, 1.92]}, "guest's Bader charge, e": -1.31, "guest's Bader volume, Å³": 12.1, "quanta of the guest's vibrations across the path, meV": [64, 64], "relaxation volume, Å³": 7.3, "strain energy of the fixed cell, eV": 0.01, "atoms around the guest (x y z from it, Å)": "Ti 0.96 1.66 0.00; Ti -1.92 0.00 0.00; Ti 0.96 -1.66 0.00; Si -1.51 2.61 0.00; Si 3.01 0.00 0.00; Si -1.51 -2.61 0.00; Ti -0.96 1.66 2.62; Ti 1.92 0.00 2.62; Ti -0.96 -1.66 2.62; Ti -0.96 1.66 -2.62; Ti 1.92 0.00 -2.62; Ti -0.96 -1.66 -2.62"}, "the highest saddle for travel in all three dimensions, in r²SCAN": {"on a hop in which": "the guest moves 1.97 Å", "form": "The guest lies 1.24 Å from the nearest site, which is one of Si.", "guest's nearest atoms' distances, Å": {"Si": [1.74, 2.23], "Ti": [1.98, 2.09, 2.09]}, "guest's Bader charge, e": -1.57, "guest's Bader volume, Å³": 10.0, "quanta of the guest's vibrations across the path, meV": [47, 68], "relaxation volume, Å³": 7.2, "strain energy of the fixed cell, eV": 0.01, "atoms around the guest (x y z from it, Å)": "Si 0.18 0.00 1.73; Ti 1.29 0.00 -1.51; Ti -0.54 2.02 -0.06; Ti -0.54 -2.02 -0.06; Si -1.50 0.00 -1.65; Ti -2.43 0.00 1.21; Ti 2.28 1.63 1.30; Ti 2.28 -1.63 1.30; Si 1.70 2.52 -1.31; Si 1.70 -2.52 -1.31; Ti -0.59 2.23 2.53; Ti -0.59 -2.23 2.53; Ti -0.55 2.17 -2.64; Ti -0.55 -2.17 -2.64"}, "path": {"about": "These hops can be repeated without end, with any steps between forms that differ by under 0.35 Å, which are taken to have no barrier and aren't listed. Energies here are r²SCAN's with the quicker settings, which can be 0.1 eV or more off, over form A, which is the lowest. A form with no energy wasn't fully relaxed in DFT, and its shape may be a learned potential's.", "forms": {"A": {"energy, eV": 0.0, "form": "The guest lies 2.26 Å from the nearest site, which is one of Ti.", "guest's nearest atoms' distances, Å": {"Ti": [2.19, 2.19, 2.19, 2.19, 2.19, 2.19]}}}, "hops": [{"from": "A", "to": "A", "in which": "the guest moves 2.56 Å", "top, eV": 2.58}]}, "run_times": ["a perfect crystal, relaxed in r²SCAN in VASP, 4 runs (2 to 16 atoms): 74 to 978 s each on 32 vCPUs (AMD EPYC, Intel Xeon).", "a perfect crystal, relaxed in PBEsol in VASP, 3 runs (2 to 16 atoms): 35 to 605 s each on 32 vCPUs (AMD EPYC).", "a perfect crystal, relaxed in RPBE in VASP, 3 runs (2 to 16 atoms): 33 to 702 s each on 32 vCPUs (AMD EPYC, Intel Xeon).", "a perfect crystal, relaxed in r²SCAN+rVV10 in VASP, 3 runs (2 to 16 atoms): 77 to 1,237 s each on 32 vCPUs (AMD EPYC).", "a reference gas, relaxed in r²SCAN in VASP, with its vibrations, 3 runs (2 to 3 atoms): 197 to 478 s each on 16 vCPUs (AMD EPYC).", "a reference gas, relaxed in PBEsol in VASP, with its vibrations, 3 runs (2 to 3 atoms): 195 to 297 s each on 16 vCPUs (AMD EPYC, Intel Xeon).", "a reference gas, relaxed in RPBE in VASP, with its vibrations, 3 runs (2 to 3 atoms): 90 to 297 s each on 16 vCPUs (AMD EPYC, Intel Xeon).", "a reference gas, relaxed in r²SCAN+rVV10 in VASP, with its vibrations, 3 runs (2 to 3 atoms): 550 to 1,077 s each on 16 vCPUs (AMD EPYC).", "single points in r²SCAN and r²SCAN+rVV10 in VASP, with Bader charges by critic2, and r²SCAN's levels on the fine mesh, 4 runs (144 to 145 atoms): 8,115 to 10,079 s each on 32 vCPUs (AMD EPYC).", "a PBEsol single point in VASP, on the coarse mesh, 4 runs (144 to 145 atoms): 1,321 to 2,149 s each on 16 vCPUs (AMD EPYC).", "a RPBE single point in VASP, on the coarse mesh, 4 runs (144 to 145 atoms): 1,624 to 2,070 s each on 16 vCPUs (AMD EPYC, Intel Xeon).", "a search for forms and paths with the learned potential PET-OMat-S 1.0, which only proposes structures (145 atoms): 894 s on 8 vCPUs (AMD EPYC).", "a search for forms and paths with the learned potential PET-MAD-S 1.6, which only proposes structures (145 atoms): 1,324 s on 8 vCPUs (Intel Xeon).", "the choice of the next runs, with any further paths from the learned potential PET-OMat-S 1.0, 3 runs: 2 to 3 s each on 4 vCPUs (AMD EPYC).", "a r²SCAN single point in VASP, to screen a proposed structure, 7 runs (145 atoms): 1,258 to 2,051 s each on 16 vCPUs (AMD EPYC, Intel Xeon).", "a r²SCAN relaxation in VASP, with the guest's force constants (145 atoms): 3,403 s on 32 vCPUs (AMD EPYC).", "a r²SCAN search for a saddle in VASP, with the guest's force constants and a descent to its ends, 2 runs (145 atoms): 8,465 to 9,094 s each on 32 vCPUs (AMD EPYC, Intel Xeon).", "PBEsol single points in VASP, with and without spin, 2 runs (145 atoms): 4,467 to 4,606 s each on 16 vCPUs (AMD EPYC, Intel Xeon)."]}